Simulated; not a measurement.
{"series": "Zr at charge +1 in amorphous films", "what_changes": "the film", "about": "These values are gathered from the members' own records, and the series may have further members that aren't given here. A pair of members is compared in the methods that have both. The methods disagree on it if two put it in opposite orders, each by more than any stated margin, and it's otherwise too close to tell if one is within that margin. Signs are counted likewise. A percentage is null where the mean size is within the margin. Agreement between methods doesn't show that they're right.", "quantities": [{"quantity": "the barrier to moving 10 Å from the lowest site, in eV", "methods_and_checks": ["Plane-wave PAW DFT, at Γ, as means over one to four periodic amorphous cells. The cells were quenched by a learned potential, or built by bond switching with an assumed chemistry and annealed by one, and then relaxed by DFT. r²SCAN found the structures. The other methods are single points at its lowest sites and its one or two highest tops, and may themselves prefer others. DD-PBE0 is PBE0 with 1/ε∞ of exact exchange. The guest is one added atom, and a charge is the whole cell's. The barriers missed their check, as singly charged ions' barriers in SiO₂ and As₂Se₃ were about a quarter too low, and most other films and charges are unchecked. Cells scatter by about 20%, and barriers over 2.8 eV are usually too high, as lower chains are missed."], "members": [{"member": "amorphous SiBCN with 8% H", "note": "r²SCAN's cells give 4.58, 4.57 and 3.46. Some have doubts on their state or path.", "r²SCAN": 4.2, "r²SCAN+rVV10": 4.24, "PBEsol": 3.97, "HSE06": 4.05, "DD-PBE0": 4.07}, {"member": "amorphous SiO₂", "note": "r²SCAN's cells give 2.06, 3.14, 3.15 and 2.79. Some have doubts on their state or path.", "r²SCAN": 2.79, "r²SCAN+rVV10": 2.76, "PBEsol": 2.87, "HSE06": 2.9, "DD-PBE0": 2.91}, {"member": "amorphous SiO₂ of low density", "note": "r²SCAN's cells give 2.45 and 3.08. Some have doubts on their state or path.", "r²SCAN": 2.76, "r²SCAN+rVV10": 2.8, "PBEsol": 2.61, "HSE06": 2.91, "DD-PBE0": 3.37}, {"member": "amorphous SiO₂ of ordinary density, built by bond switching", "note": "r²SCAN's cells give 2.78 and 3.38. Some have doubts on their state or path.", "r²SCAN": 3.08, "r²SCAN+rVV10": 3.06, "PBEsol": 2.89, "HSE06": 3.21, "DD-PBE0": 3.34}, {"member": "amorphous Si₂N₂O", "note": "r²SCAN's cells give 3.20, 5.10 and 4.17. Some have doubts on their state or path.", "r²SCAN": 4.16, "r²SCAN+rVV10": 4.16, "PBEsol": 3.81, "HSE06": 4.11, "DD-PBE0": 4.15}, {"member": "amorphous Si₄O₅N₂", "note": "r²SCAN's cells give 4.94 and 4.24. Some have doubts on their state or path.", "r²SCAN": 4.59, "r²SCAN+rVV10": 4.54, "PBEsol": 4.38, "HSE06": 4.66, "DD-PBE0": 4.77}, {"member": "amorphous silicon oxycarbide with 9% C and no H", "note": "r²SCAN's cells give 3.45, 2.86 and 2.87. Some have doubts on their state or path.", "r²SCAN": 3.06, "r²SCAN+rVV10": 3.03, "PBEsol": 2.96, "HSE06": 3.13, "DD-PBE0": 3.35}, {"member": "amorphous sp²-bonded BN", "note": "r²SCAN's cells give 3.73, 4.33 and 6.07. Some have doubts on their state or path.", "r²SCAN": 4.71, "r²SCAN+rVV10": 4.7, "PBEsol": 4.26, "HSE06": 4.83, "DD-PBE0": 4.89}, {"member": "borophosphosilicate glass with three B and two P to 14 Si", "note": "r²SCAN's cells give 5.64 and 4.93. Some have doubts on their state or path.", "r²SCAN": 5.29, "r²SCAN+rVV10": 5.24, "PBEsol": 4.67, "HSE06": 5.24, "DD-PBE0": 5.35}, {"member": "borosilicate glass with four B to 15 Si", "note": "r²SCAN's cells give 2.67 and 3.42. Some have doubts on their state or path.", "r²SCAN": 3.04, "r²SCAN+rVV10": 3.03, "PBEsol": 2.87, "HSE06": 3.17, "DD-PBE0": 3.53}, {"member": "fluorosilicate glass (SiOF) with 7% F", "note": "r²SCAN's cells give 2.61, 2.54 and 3.31. Some have doubts on their state or path.", "r²SCAN": 2.82, "r²SCAN+rVV10": 2.79, "PBEsol": 2.79, "HSE06": 2.84, "DD-PBE0": 2.8}, {"member": "organosilicate glass (SiCOH) with one methyl group to each Si", "note": "r²SCAN's cells give 2.66, 4.47 and 3.21. Some have doubts on their state or path.", "r²SCAN": 3.45, "r²SCAN+rVV10": 3.44, "PBEsol": 3.47, "HSE06": 3.5, "DD-PBE0": 3.5}, {"member": "organosilicate glass (SiCOH) with one methyl group to three Si", "note": "r²SCAN's cells give 2.01, 2.61 and 2.44. Some have doubts on their state or path.", "r²SCAN": 2.35, "r²SCAN+rVV10": 2.39, "PBEsol": 2.39, "HSE06": 2.36, "DD-PBE0": 2.34}, {"member": "organosilicate glass (SiCOH) with two methyl groups to three Si", "note": "r²SCAN's cells give 2.91, 4.61, 3.57 and 2.66. Some have doubts on their state or path.", "r²SCAN": 3.44, "r²SCAN+rVV10": 3.46, "PBEsol": 3.41, "HSE06": 3.47, "DD-PBE0": 3.68}, {"member": "porous organosilicate glass (SiCOH) with two methyl groups to three Si", "note": "r²SCAN's cells give 2.53, 2.52 and 2.31. Some have doubts on their state or path.", "r²SCAN": 2.45, "r²SCAN+rVV10": 2.47, "PBEsol": 2.63, "HSE06": 2.51, "DD-PBE0": 2.51}], "agreement": {"margin": 0.15, "all methods": {"on_each_member's_sign": {"agree": 15, "disagree": 0}, "on_each_pair's_order": {"agree": 83, "disagree": 2, "too_close_to_tell": 20}}, "r²SCAN+rVV10 against r²SCAN": {"on_each_member's_sign": {"agree": 15, "disagree": 0}, "on_each_pair's_order": {"agree": 95, "disagree": 0, "too_close_to_tell": 10}, "mean_difference": -0.00533, "mean_absolute_difference_as_percent_of_the_mean_size": 0.8, "mean_absolute_difference_in_changes_between_members_as_percent_of_their_mean_size": 3.5}, "PBEsol against r²SCAN": {"on_each_member's_sign": {"agree": 15, "disagree": 0}, "on_each_pair's_order": {"agree": 89, "disagree": 0, "too_close_to_tell": 16}, "mean_difference": -0.147, "mean_absolute_difference_as_percent_of_the_mean_size": 5.5, "mean_absolute_difference_in_changes_between_members_as_percent_of_their_mean_size": 23.4}, "HSE06 against r²SCAN": {"on_each_member's_sign": {"agree": 15, "disagree": 0}, "on_each_pair's_order": {"agree": 95, "disagree": 0, "too_close_to_tell": 10}, "mean_difference": 0.0467, "mean_absolute_difference_as_percent_of_the_mean_size": 2.3, "mean_absolute_difference_in_changes_between_members_as_percent_of_their_mean_size": 9.0}, "DD-PBE0 against r²SCAN": {"on_each_member's_sign": {"agree": 15, "disagree": 0}, "on_each_pair's_order": {"agree": 89, "disagree": 0, "too_close_to_tell": 16}, "mean_difference": 0.158, "mean_absolute_difference_as_percent_of_the_mean_size": 5.2, "mean_absolute_difference_in_changes_between_members_as_percent_of_their_mean_size": 21.7}}}]}